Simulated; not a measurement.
{"property": "hyperfine couplings of a paramagnetic defect, as ESR and ENDOR would see them", "host": "monoclinic ZrO₂", "formula": "ZrO2", "defect": "C on a site of O next to Ge on a site of Zr", "symbol": "C_O–Ge_Zr", "charge": -1, "spin_S": "1/2", "lies_on": "site 1 of O's 2 kinds (4 Zr at a mean 2.21 Å in the crystal)", "method": "Every coupling is calculated by DFT, and not measured, in the plane-wave PAW program VASP 6.6.1 (a patched build), with the tensors as in Szász, Hornos, Marsman and Gali (Phys. Rev. B 88, 075202). Each is under its method's name: the screened hybrid HSE06; DD-PBE0, an unscreened hybrid with a share of 1/ε∞ = 0.206 of exact exchange (with ε∞ from r²SCAN in our DFT code); the meta-GGA r²SCAN; or the GGA PBEsol. With less exact exchange a trapped carrier tends to spread further. The cell has 144 sites, on r²SCAN's lattice from our DFT code, with the Γ point alone, a cutoff of 400 eV and the PAW files C, Ge_d_GW, O and Zr_sv_GW. The starting structure and the spin came from an earlier search over sites, shapes and spins, in r²SCAN and HSE06 in our DFT code. HSE06 relaxed it at that spin, aiming at forces under 0.05 eV/Å. Each method was then made self-consistent at that one structure and spin, from HSE06's orbitals. The contact term includes VASP's perturbative term for the core's polarisation at C and O, which VASP finds with a GGA's potential in every method. It leaves out the frozen core's polarisation at Ge and Zr. The calculation is scalar-relativistic, with no spin–orbit coupling, and so has no g shift and no orbital term. It has no vibrations either. Nuclear spins, moments and abundances are from EasySpin's table, after Stone (IAEA INDC(NDS)-0658 and 0650).", "lab_check": "For nuclei other than transition-metal guests' own, the method passed its check against 73 measured couplings of 45 centres: HSE06's median error in a coupling's size was 7%, with 65 within 30%. DD-PBE0's was 7%, r²SCAN's 10% and PBEsol's 19%. HSE06's median error in 16 measured quadrupole couplings' sizes was 8%, and 58 of 71 centres had the point group of their source's model. Signs weren't checked, and many of the measured values were read from abstracts or from others' tables. Another 8 measured centres have no finished calculation.", "known_error": "In tests in HSE06 on a few centres, the largest coupling of the atom with the most spin changed by up to 7% in a cell twice as large (5 centres, in SiC, AlN, Si₃N₄ and HfO₂), by up to 3% with a higher cutoff and finer grids (9 centres), and by under 1% when relaxed further (10). In the first two of those tests, weaker couplings changed by up to 11% and 6%. All of those were at the Γ point. For five more centres in smaller cells of InGaZnO₄, In₂O₃ and ZnO, three of them at a mean-value point, the higher cutoff and finer grids changed none by over 4%. In narrower gaps the spin reaches further, and the errors are larger: for Se⁺ in Si, in PBEsol, 512 sites on a mesh changed the nearest Si's coupling by about 20%, and a weaker one by over a factor of two. Each PAW file was tested on a few small radicals or free ions, against all-electron X2C in PySCF in the same functional, with the coupling's operator by our own code. Each isotope below has VASP's error in a for the worst test with s-like spin, and for the worst with pure p or d spin, whose a comes from polarisation alone, where there was such a test. Those errors are percentages of the all-electron HSE06 value, and a positive one lies on the side away from zero. With p or d spin, much of r²SCAN's and PBEsol's difference from HSE06 in a is this error in the core's treatment, so b and the atoms' spins compare the functionals more fairly. The field gradients weren't tested in that way. Quadrupole couplings of B, Zn, Ga, Ge and In may be somewhat off. Searching 61 defects again, with three times the random moves, found a lower state at 7 of their 183 stable charges (4%).", "definitions": "Couplings are for H = S·A·I, with the state's whole spin S, and include the sign of the isotope's magnetic moment. The isotropic part a is the contact term. The axial part b is half of the dipolar principal value of largest size, so an axial tensor has a + 2b along its axis and a − b across it. At g = 2, 28.0 MHz splits a line by 1 mT. Vzz is the electric field gradient's principal value of largest size, and η is |Vxx − Vyy|/|Vzz|. In the methods other than HSE06, b and Vzz are from the principal values whose axes lie nearest to HSE06's. An atom's spin is the net spin, in electrons, of all the space that is nearer to it than to any other atom, so a vacancy's is shared among its neighbours. The parts by angular momentum are those within its PAW sphere, which misses much of a diffuse orbital and can take in some of a neighbour's. Places are in Å from the defect's middle. They and the axes are in the Cartesian frame of the primitive cell below. A small v is a vacancy.", "notes": ["In the search this charge was never the lowest, at any Fermi level in the gap, so it would be seen only out of equilibrium, as after light or irradiation.", "A small a of Zr is rough, and wasn't used in finding the point group. The couplings were calculated with VASP's fine grid doubled. "], "structure_in_HSE06": {"in_words": "One C lies 0.38 Å from a 4-fold site of O, with 1 Ge at 1.91 Å, 3 Zr at 2.32 to 2.50 Å and 5 O at 2.61 to 2.88 Å. One Ge lies 0.45 Å from a 7-fold site of Zr, with 3 O at 1.81 to 1.87 Å and 1 C at 1.91 Å. Those two atoms are 1.91 Å apart.", "atoms_as_element_x_y_z_spin": ["C -0.50 -0.57 -0.58 0.73", "Ge 0.50 0.57 0.58 0.00", "O 1.22 2.06 -0.14 0.00", "O 1.96 -0.44 0.89 0.01", "O 0.75 1.19 2.32 0.00", "Zr -2.19 -1.91 0.26 0.02", "Zr -1.77 0.23 -2.41 0.07", "Zr 0.49 -2.37 -2.01 0.01", "O -1.22 1.85 -1.20 0.07", "O -1.21 -1.08 1.99 0.02", "O -1.65 1.82 1.69 0.00", "O -2.92 -1.31 -1.69 0.01", "O -0.21 -0.94 -3.42 0.01"]}, "spin_on_all_atoms_by_element": {"HSE06": {"C": 0.73, "Ge": 0.0, "O": 0.17, "Zr": 0.1}, "DD-PBE0": {"C": 0.73, "Ge": 0.0, "O": 0.17, "Zr": 0.1}, "r²SCAN": {"C": 0.72, "Ge": 0.0, "O": 0.18, "Zr": 0.1}, "PBEsol": {"C": 0.67, "Ge": 0.0, "O": 0.22, "Zr": 0.11}}, "isotopes": {"¹³C": {"I": "1/2", "γ/2π_MHz/T": 10.708, "natural_abundance_percent": 1.07, "tests_on_radicals": {"with s-like spin": {"all_electron_a_in_HSE06_MHz": 288, "VASP's_error_percent": {"HSE06": 1, "r²SCAN": 9, "PBEsol": 5}}, "with pure p spin": {"all_electron_a_in_HSE06_MHz": 83.2, "VASP's_error_percent": {"HSE06": 5, "r²SCAN": 40, "PBEsol": 19}}, "VASP's_error_in_b_in_HSE06_percent": 3}}, "⁷³Ge": {"I": "9/2", "γ/2π_MHz/T": -1.49, "Q_barn": -0.19, "natural_abundance_percent": 7.73, "tests_on_radicals": {"with s-like spin": {"all_electron_a_in_HSE06_MHz": -209, "VASP's_error_percent": {"HSE06": -3, "r²SCAN": -4, "PBEsol": 0}}, "with pure p spin": {"all_electron_a_in_HSE06_MHz": -60.2, "VASP's_error_percent": {"HSE06": -12, "r²SCAN": -18, "PBEsol": 1}}, "VASP's_error_in_b_in_HSE06_percent": -1}}, "⁹¹Zr": {"I": "5/2", "γ/2π_MHz/T": -3.975, "Q_barn": -0.176, "natural_abundance_percent": 11.22, "tests_on_radicals": {"with pure d spin": {"all_electron_a_in_HSE06_MHz": 241, "VASP's_error_percent": {"HSE06": 16, "r²SCAN": 58}}, "with s-like spin": {"all_electron_a_in_HSE06_MHz": -255, "VASP's_error_percent": {"HSE06": -12, "r²SCAN": -9, "PBEsol": -10}}, "VASP's_error_in_b_in_HSE06_percent": 0}}, "¹⁷O": {"I": "5/2", "γ/2π_MHz/T": -5.774, "Q_barn": -0.0256, "natural_abundance_percent": 0.038, "tests_on_radicals": {"with s-like spin": {"all_electron_a_in_HSE06_MHz": -275, "VASP's_error_percent": {"HSE06": 3, "r²SCAN": 15, "PBEsol": 6}}, "with pure p spin": {"all_electron_a_in_HSE06_MHz": -58.8, "VASP's_error_percent": {"HSE06": 5, "r²SCAN": 69, "PBEsol": 19}}, "VASP's_error_in_b_in_HSE06_percent": 2}}}, "about_the_shells": "No symmetry was imposed on the runs. The approximate point group has those of the crystal's operations that keep the nearby atoms within 0.07 Å (0.2 Å in a flexible network, if its bonds match), and the main spins and their couplings within 15%, in HSE06 or on a mesh if one was run. Spins and tensors are averaged over it, since the supercell and its k-point often have less symmetry than the defect. Where they split like nuclei by more than that, the group found is too low. A shell is the nuclei of one element that lie about as far from the defect's middle and whose principal values match within about 5% of the largest, by symmetry or by chance. Its values are their mean, and its place, neighbours and axis are those of one of them. Only the defect's own atoms, those with the most spin and the most strongly coupled are given, and none that lies nearly as close to the defect's image in the next cell. The values are for one frozen structure, whose spin can be gathered on fewer atoms than ESR finds. A real centre that hops or tunnels between like distortions shows their average, and one on another of the host's sites may differ.", "approximate_point_group": "C1", "shells": [{"nucleus": "¹³C", "count": 1, "role": "the defect's own and the one with the most spin in HSE06", "place_Å": "-0.50 -0.57 -0.58", "neighbours": "1 Ge at 1.91 Å and 3 Zr at 2.32 to 2.50 Å", "spin_on_each_atom": {"HSE06": 0.733, "DD-PBE0": 0.726, "r²SCAN": 0.725, "PBEsol": 0.672}, "spin_in_its_sphere_in_HSE06": {"s": 0.019, "p": 0.353}, "isotropic_a_MHz": {"HSE06": 46.5, "DD-PBE0": 44.7, "r²SCAN": 109, "PBEsol": 45.5}, "core's_part_of_a_in_HSE06_MHz": -72.2, "axial_b_MHz": {"HSE06": 61.5, "DD-PBE0": 61.2, "r²SCAN": 63.0, "PBEsol": 55.8}, "principal_values_in_HSE06_MHz": [170, -16.0, -14.0], "axis_of_b_in_HSE06": "-0.37 0.77 -0.52"}, {"nucleus": "⁷³Ge", "count": 1, "role": "the defect's own", "place_Å": "0.50 0.57 0.58", "from_the_nearest_atom_with_the_most_spin_Å": 1.91, "neighbours": "3 O at 1.81 to 1.87 Å and 1 C at 1.91 Å", "spin_on_each_atom": {"HSE06": -0.003, "DD-PBE0": -0.003, "r²SCAN": -0.004, "PBEsol": -0.002}, "spin_in_its_sphere_in_HSE06": {"s": -0.009, "p": -0.005, "d": 0.006}, "isotropic_a_MHz": {"HSE06": 31.1, "DD-PBE0": 30.2, "r²SCAN": 26.3, "PBEsol": 29.3}, "axial_b_MHz": {"HSE06": -0.7, "DD-PBE0": -0.69, "r²SCAN": -0.72, "PBEsol": -0.67}, "principal_values_in_HSE06_MHz": [32.3, 31.3, 29.7], "axis_of_b_in_HSE06": "-0.21 0.90 -0.38", "quadrupole_coupling_eQVzz/h_MHz": {"HSE06": 79.8, "DD-PBE0": 78.6, "r²SCAN": 75.5, "PBEsol": 70.9}, "η_in_HSE06": 0.33}, {"nucleus": "⁹¹Zr", "count": 1, "place_Å": "-1.77 0.23 -2.41", "from_the_nearest_atom_with_the_most_spin_Å": 2.37, "neighbours": "6 O at 2.05 to 2.30 Å and 1 C at 2.37 Å", "spin_on_each_atom": {"HSE06": 0.065, "DD-PBE0": 0.064, "r²SCAN": 0.063, "PBEsol": 0.06}, "spin_in_its_sphere_in_HSE06": {"s": 0.012, "p": 0.007, "d": 0.035, "f": 0.001}, "isotropic_a_MHz": {"HSE06": -64.4, "DD-PBE0": -62.9, "r²SCAN": -59.9, "PBEsol": -54.7}, "axial_b_MHz": {"HSE06": -12.6, "DD-PBE0": -12.5, "r²SCAN": -12.5, "PBEsol": -12.2}, "principal_values_in_HSE06_MHz": [-89.6, -52.7, -51.0], "axis_of_b_in_HSE06": "0.57 -0.30 0.76", "quadrupole_coupling_eQVzz/h_MHz": {"HSE06": -30.5, "DD-PBE0": -30.4, "r²SCAN": -29.5, "PBEsol": -29.4}, "η_in_HSE06": 0.84}, {"nucleus": "¹⁷O", "count": 1, "place_Å": "-1.22 1.85 -1.20", "from_the_nearest_atom_with_the_most_spin_Å": 2.61, "neighbours": "3 Zr at 2.08 to 2.15 Å", "spin_on_each_atom": {"HSE06": 0.069, "DD-PBE0": 0.071, "r²SCAN": 0.072, "PBEsol": 0.087}, "spin_in_its_sphere_in_HSE06": {"s": 0.003, "p": 0.054}, "isotropic_a_MHz": {"HSE06": -23.9, "DD-PBE0": -23.0, "r²SCAN": -27.0, "PBEsol": -18.6}, "core's_part_of_a_in_HSE06_MHz": 9.02, "axial_b_MHz": {"HSE06": -11.1, "DD-PBE0": -11.4, "r²SCAN": -11.6, "PBEsol": -13.3}, "principal_values_in_HSE06_MHz": [-46.1, -12.9, -12.6], "axis_of_b_in_HSE06": "-0.43 0.74 -0.51", "quadrupole_coupling_eQVzz/h_MHz": {"HSE06": 1.47, "DD-PBE0": 1.42, "r²SCAN": 1.35, "PBEsol": 1.13}, "η_in_HSE06": 0.61}, {"nucleus": "⁹¹Zr", "count": 1, "place_Å": "-2.19 -1.91 0.26", "from_the_nearest_atom_with_the_most_spin_Å": 2.32, "neighbours": "6 O at 2.02 to 2.34 Å and 1 C at 2.32 Å", "spin_on_each_atom": {"HSE06": 0.019, "DD-PBE0": 0.019, "r²SCAN": 0.017, "PBEsol": 0.024}, "spin_in_its_sphere_in_HSE06": {"s": 0.002, "p": 0.002, "d": 0.005, "f": 0.001}, "isotropic_a_MHz": {"HSE06": -13.9, "DD-PBE0": -14.2, "r²SCAN": -12.1, "PBEsol": -16.2}, "axial_b_MHz": {"HSE06": -3.85, "DD-PBE0": -3.87, "r²SCAN": -4.02, "PBEsol": -4.02}, "principal_values_in_HSE06_MHz": [-21.6, -11.1, -9.05], "axis_of_b_in_HSE06": "0.96 0.14 -0.25", "quadrupole_coupling_eQVzz/h_MHz": {"HSE06": -34.8, "DD-PBE0": -34.7, "r²SCAN": -34.9, "PBEsol": -34.2}, "η_in_HSE06": 0.74}, {"nucleus": "⁹¹Zr", "count": 1, "place_Å": "0.49 -2.37 -2.01", "from_the_nearest_atom_with_the_most_spin_Å": 2.5, "neighbours": "6 O at 2.07 to 2.29 Å and 1 C at 2.50 Å", "spin_on_each_atom": {"HSE06": 0.012, "DD-PBE0": 0.012, "r²SCAN": 0.009, "PBEsol": 0.012}, "spin_in_its_sphere_in_HSE06": {"s": 0.001, "p": 0.001, "d": 0.004}, "isotropic_a_MHz": {"HSE06": -9.19, "DD-PBE0": -8.97, "r²SCAN": -5.32, "PBEsol": -7.2}, "axial_b_MHz": {"HSE06": -2.17, "DD-PBE0": -2.16, "r²SCAN": -1.81, "PBEsol": -1.94}, "principal_values_in_HSE06_MHz": [-13.5, -7.14, -6.9], "axis_of_b_in_HSE06": "-0.18 0.77 0.62", "quadrupole_coupling_eQVzz/h_MHz": {"HSE06": -27.2, "DD-PBE0": -27.1, "r²SCAN": -27.3, "PBEsol": -26.0}, "η_in_HSE06": 0.13}, {"nucleus": "¹⁷O", "count": 1, "place_Å": "1.27 -3.07 -0.10", "from_the_nearest_atom_with_the_most_spin_Å": 3.09, "neighbours": "3 Zr at 2.05 to 2.17 Å", "spin_on_each_atom": {"HSE06": 0.024, "DD-PBE0": 0.025, "r²SCAN": 0.025, "PBEsol": 0.027}, "spin_in_its_sphere_in_HSE06": {"s": 0.001, "p": 0.015}, "isotropic_a_MHz": {"HSE06": -6.55, "DD-PBE0": -6.34, "r²SCAN": -7.81, "PBEsol": -5.17}, "core's_part_of_a_in_HSE06_MHz": 2.53, "axial_b_MHz": {"HSE06": -3.3, "DD-PBE0": -3.34, "r²SCAN": -3.59, "PBEsol": -3.53}, "principal_values_in_HSE06_MHz": [-13.1, -3.3, -3.22], "axis_of_b_in_HSE06": "-0.60 0.79 0.12", "quadrupole_coupling_eQVzz/h_MHz": {"HSE06": -0.73, "DD-PBE0": -0.71, "r²SCAN": -0.63, "PBEsol": -0.63}, "η_in_HSE06": 0.3}, {"nucleus": "¹⁷O", "count": 1, "place_Å": "-1.21 -1.08 1.99", "from_the_nearest_atom_with_the_most_spin_Å": 2.71, "neighbours": "3 Zr at 2.04 to 2.15 Å", "spin_on_each_atom": {"HSE06": 0.017, "DD-PBE0": 0.017, "r²SCAN": 0.018, "PBEsol": 0.02}, "spin_in_its_sphere_in_HSE06": {"s": 0.001, "p": 0.011}, "isotropic_a_MHz": {"HSE06": -7.7, "DD-PBE0": -7.6, "r²SCAN": -8.96, "PBEsol": -7.3}, "core's_part_of_a_in_HSE06_MHz": 1.78, "axial_b_MHz": {"HSE06": -2.61, "DD-PBE0": -2.65, "r²SCAN": -2.94, "PBEsol": -2.99}, "principal_values_in_HSE06_MHz": [-12.9, -5.33, -4.85], "axis_of_b_in_HSE06": "-0.62 0.06 0.78", "quadrupole_coupling_eQVzz/h_MHz": {"HSE06": -1.08, "DD-PBE0": -1.1, "r²SCAN": -1.18, "PBEsol": -1.13}, "η_in_HSE06": 0.51}], "agreement_between_methods": {"about": "Each is against HSE06. The overlap is 1 − Σ|s − s′|/Σ(|s| + |s′|) over all atoms, and is 1 where their spins are the same. The counts and the mean are over the shells above that have a principal value of 5 MHz or more in HSE06, and the mean is of the changes' sizes, in the principal value whose axis lies nearest to that of HSE06's largest. DD-PBE0 has nearly HSE06's share of exact exchange in this host, so their agreement is little test.", "DD-PBE0": {"overlap_of_the_atoms'_spins": 0.99, "shells_with_the_same_sign_of_a": "8 of 8", "same_strongest_shell": true, "mean_change_in_the_largest_principal_value_percent": 1}, "r²SCAN": {"overlap_of_the_atoms'_spins": 0.98, "shells_with_the_same_sign_of_a": "8 of 8", "same_strongest_shell": true, "mean_change_in_the_largest_principal_value_percent": 17}, "PBEsol": {"overlap_of_the_atoms'_spins": 0.93, "shells_with_the_same_sign_of_a": "8 of 8", "same_strongest_shell": true, "mean_change_in_the_largest_principal_value_percent": 8}}, "host_crystal": {"space_group": "P2_1/c", "primitive_cell_Å": ["5.1534 0.0000 -0.0098", "0.0000 5.2249 0.0000", "-0.8617 0.0000 5.2606"], "supercell_matrix": [[-1, -2, -1], [1, -2, 1], [-2, 1, 1]], "nearest_image_Å": 12.5}, "run_times": ["a rough start in PBEsol or PBEsol+U, an HSE06 relaxation, and the couplings in HSE06 and then in the three other methods, in VASP (144 atoms): 7,420 s on 16 vCPUs (Intel Xeon)."]}